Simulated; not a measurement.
{"formula": "ScTaSbO6", "space_group": "P4_2nm", "property": "magnetic ground state among collinear orders", "method": {"name": "r²SCAN", "program": "dft", "known_error": "On oxides and halides that come out as metals without a U in our tests, it told rightly whether a magnet has a net moment or is an antiferromagnet in 25 of 44, and gave moments to 32 of 38 that have no magnetic order. Its competing phases and elements may have used any of our builds. Put on one zero, their energies agreed within 0.13 meV per atom in nine of ten, but about one magnetic run in fifty ended in another state."}, "notes": ["The values leave out spin–orbit coupling."], "caution": "Some of these results are doubtful; see the notes after them.", "structure": {"cell": {"a": 4.777, "c": 9.59}, "sites": [["Sc", "2a", 0, 0, 0], ["Ta", "2a", 0, 0, 0.3326], ["Sb", "2a", 0, 0, 0.6673], ["O", "4c", 0.193, 0.193, 0.1708], ["O", "4c", 0.1906, 0.1906, 0.4894], ["O", "4c", 0.2031, 0.2031, 0.8297]], "relaxed_in": "r²SCAN", "starting_structure": "a calculated one from the Alexandria database"}, "values": {"magnetic_order": "none", "kind_of_order_is_decided_in_this_method": true, "net_moment_μB_per_formula_unit": 0.0}, "ground_state": {"method": "r²SCAN", "program": "dft", "energy_above_hull_meV_per_atom": 125}, "notes_on_the_results": {"notes": ["No lower state came from starting with parallel spins.", "By the formula's charges, its Sb has a partly filled s shell, so in the real crystal those ions may split into two valences and open a gap. In our tests BaBiO₃, SrBiO₃ and BiO₂ were metals with one Bi site, but had gaps in lower forms with two."]}}